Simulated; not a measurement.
{"formula": "HfZrTiNi2Pd2As4", "space_group": "Pm", "property": "relaxed structure and formation energy", "method": {"name": "r²SCAN", "program": "dft", "known_error": "On compounds other than oxides and halides in our tests, it missed measured formation enthalpies by 0.06 eV per atom and volumes by 1.6% on average. Its competing phases and elements may have used any of our builds. Put on one zero, their energies agreed within 0.13 meV per atom in nine of ten, but about one magnetic run in fifty ended in another state."}, "notes": ["A learned potential took the relaxation's first steps, and DFT finished it. No distortion of lower symmetry was looked for, except any that an order of spins or orbitals brings, so the crystal may be unstable against one.", "The values with spin–orbit coupling rest on a further run, with no atom moved. All the others leave it out.", "The hull is built from a list of measured and predicted phases of these elements, in the same method. Most of those were relaxed by a learned potential and then loosely by DFT, which in a few left the potential's cell as it was.", "In our tests the cohesive energies of 22 transition metals missed by 0.4 eV per atom on average, and a compound carries its elements' errors in proportion.", "The states at the Fermi level are averaged over about 0.1 eV.", "A label such as Ni1 counts that element's sites, in the structure's order.", "The formation energy is relative to hcp Hf, ω-Zr (lower in r²SCAN than its usual form), ω-Ti (lower in r²SCAN than its usual form), ferromagnetic fcc Ni, fcc Pd (ferromagnetic in r²SCAN, unlike the real metal; the moments lower that metal by about 10 meV per Pd atom) and black As (not its usual form).", "Our list of phases has no other structure of this formula, so none was compared."], "values": {"formation_energy_eV_per_atom": -0.835, "energy_above_hull_meV_per_atom": 7, "cohesive_energy_eV_per_atom": 4.99, "band_gap_eV": 0.0, "states_at_fermi_level_per_eV_per_atom": 0.12, "unenhanced_sommerfeld_coefficient_mJ_per_K2_per_mol_of_atoms": 0.29, "density_g_per_cm3": 8.67, "volume_Å3_per_atom": 16.5, "magnetic_order": "none", "formation_energy_with_spin_orbit_eV_per_atom": -0.833, "band_gap_with_spin_orbit_eV": 0.0, "states_at_fermi_level_with_spin_orbit_per_eV_per_atom": 0.12, "dimensions_of_bonding": 3, "is_polar": true, "nearest_neighbours_Å": {"Ni–As": 2.36, "Pd–As": 2.48, "Ti–As": 2.5, "Hf–As": 2.7, "Zr–As": 2.72}, "neighbours": {"Hf": "5 As (2 at 2.70, 2 at 2.84 and 1 at 2.86 Å), 3 Ni (1 at 2.71 and 2 at 2.84 Å), 3 Pd (2 at 2.93 and 1 at 3.14 Å) and 2 Zr at 3.48 Å [1 more As at 3.49 Å]", "Zr": "5 As (2 at 2.72, 1 at 2.84 and 2 at 2.88 Å), 3 Ni (1 at 2.74 and 2 at 2.84 Å), 3 Pd (2 at 2.92 and 1 at 3.21 Å), 2 Ti at 3.30 and 3.41 Å and 2 Hf at 3.48 Å [1 more As at 3.53 Å]", "Ti": "5 As (1 at 2.50, 2 at 2.64 and 2 at 2.68 Å), 3 Pd (2 at 2.93 and 1 at 2.99 Å), 3 Ni (1 at 3.11 and 2 at 3.14 Å) and 2 Zr at 3.30 and 3.41 Å", "Ni1": "4 As (3 at 2.40 and 1 at 2.46 Å), 2 Ni at 2.60 Å, 1 Hf at 2.71 Å, 2 Zr at 2.84 Å and 2 Ti at 3.14 Å [NiAs₄ tetrahedron, angles 106 to 115°]", "Ni2": "4 As (1 at 2.36, 2 at 2.37 and 1 at 2.48 Å), 2 Ni at 2.60 Å, 1 Zr at 2.74 Å, 2 Hf at 2.84 Å and 1 Ti at 3.11 Å [NiAs₄ tetrahedron, angles 104 to 115°]", "Pd1": "4 As (2 at 2.53, 1 at 2.59 and 1 at 2.62 Å), 2 Pd at 2.89 Å, 2 Zr at 2.92 Å, 2 Ti at 2.93 Å and 1 Hf at 3.14 Å", "Pd2": "4 As (1 at 2.48, 2 at 2.58 and 1 at 2.60 Å), 2 Pd at 2.89 Å, 2 Hf at 2.93 Å, 1 Ti at 2.99 Å and 1 Zr at 3.21 Å", "As1": "3 Ni (2 at 2.37 and 1 at 2.46 Å), 1 Pd at 2.59 Å, 2 Ti at 2.64 Å and 2 Zr at 2.88 Å", "As2": "1 Ni at 2.40 Å, 3 Pd (2 at 2.58 and 1 at 2.62 Å), 2 Ti at 2.68 Å, 2 Zr at 2.72 Å and 1 Hf at 2.86 Å", "As3": "1 Ni at 2.36 Å, 3 Pd (2 at 2.53 and 1 at 2.60 Å), 2 Hf at 2.70 Å and 1 Zr at 2.84 Å", "As4": "3 Ni (2 at 2.40 and 1 at 2.48 Å), 1 Pd at 2.48 Å, 1 Ti at 2.50 Å and 2 Hf at 2.84 Å"}, "shortest_distances_of_other_pairs_Å": {"Hf–Hf": 3.82, "Zr–Zr": 3.82, "Ti–Ti": 3.82}, "lowest_mixture_of_other_formulas": [{"formula": "Ti3Ni4As4", "space_group": "Pm", "share_of_atoms": 0.333, "formation_energy_eV_per_atom": -0.76, "structure_is_from": "OQMD"}, {"formula": "Hf3Pd4As4", "space_group": "Pm", "share_of_atoms": 0.323, "formation_energy_eV_per_atom": -0.847, "structure_is_from": "OQMD"}, {"formula": "Zr2Ni3As3", "space_group": "Pnma", "share_of_atoms": 0.162, "formation_energy_eV_per_atom": -0.861, "structure_is_from": "OQMD"}, {"formula": "Zr3Pd4As4", "space_group": "Pm", "share_of_atoms": 0.153, "formation_energy_eV_per_atom": -0.934, "structure_is_from": "OQMD"}, {"formula": "ZrAs", "space_group": "P6_3/mmc", "share_of_atoms": 0.017, "formation_energy_eV_per_atom": -1.332, "structure_is_from": "the Materials Project"}, {"formula": "HfPd3", "space_group": "P6_3/mmc", "share_of_atoms": 0.011, "formation_energy_eV_per_atom": -0.881, "structure_is_from": "the Materials Project"}], "energy_above_that_mixture_meV_per_atom": 7}, "structure": {"cell": {"a": 6.445, "b": 3.823, "c": 7.367, "beta": 90.64}, "sites": [["Hf", "1a", 0, 0, 0], ["Zr", "1b", 0.0741, 0.5, 0.612], ["Ti", "1b", 0.564, 0.5, 0.486], ["Ni", "1a", 0.9203, 0, 0.3598], ["Ni", "1b", 0.1615, 0.5, 0.2495], ["Pd", "1a", 0.3844, 0, 0.7423], ["Pd", "1b", 0.6837, 0.5, 0.8789], ["As", "1a", 0.2993, 0, 0.3977], ["As", "1a", 0.7797, 0, 0.6605], ["As", "1b", 0.2896, 0.5, 0.9504], ["As", "1b", 0.7788, 0.5, 0.2063]], "relaxed_in": "r²SCAN", "before_relaxation": {"source": "a calculated one from the Open Quantum Materials Database", "space_group": "Pm", "cell": {"a": 6.432, "b": 3.847, "c": 7.427, "beta": 90.62}, "sites": [["Hf", "1a", 0, 0, 0], ["Zr", "1b", 0.0746, 0.5, 0.6137], ["Ti", "1b", 0.5637, 0.5, 0.4859], ["Ni", "1a", 0.9116, 0, 0.3594], ["Ni", "1b", 0.1597, 0.5, 0.2495], ["Pd", "1a", 0.3861, 0, 0.7435], ["Pd", "1b", 0.6854, 0.5, 0.877], ["As", "1a", 0.2984, 0, 0.398], ["As", "1a", 0.7796, 0, 0.6606], ["As", "1b", 0.292, 0.5, 0.9515], ["As", "1b", 0.7724, 0.5, 0.204]]}}, "notes_on_the_results": {"notes": ["Through its 5 As, Hf shares edges with 2 Hf, 2 Zr, 3 Ni and 3 Pd, and corners with 4 Ti, 3 Ni and 5 Pd. Through its 5 As, Zr shares edges with 2 Hf, 2 Zr, 2 Ti, 3 Ni and 3 Pd, and corners with 4 Ti, 3 Ni and 5 Pd. Through its 5 As, Ti shares edges with 2 Zr, 2 Ti, 3 Ni and 3 Pd, and corners with 4 Hf, 4 Zr, 5 Ni and 3 Pd. Through its 4 As, Ni1 shares edges with 1 Hf, 2 Zr, 2 Ti and 2 Ni, and corners with 3 Hf, 2 Ti, 2 Ni (Ni–As–Ni 106°) and 6 Pd. Through its 4 As, Ni2 shares edges with 2 Hf, 1 Zr, 1 Ti and 2 Ni, and corners with 3 Zr, 3 Ti, 2 Ni (Ni–As–Ni 108°) and 6 Pd. Through its 4 As, Pd1 shares edges with 1 Hf, 2 Zr, 2 Ti and 2 Pd, and corners with 3 Hf, 2 Zr, 6 Ni and 2 Pd (Pd–As–Pd 98°). Through its 4 As, Pd2 shares edges with 2 Hf, 1 Zr, 1 Ti and 2 Pd, and corners with 2 Hf, 3 Zr, 3 Ti, 6 Ni and 2 Pd (Pd–As–Pd 96°).", "No lower state came from starting with parallel or opposed spins.", "It has no gap, as the valence and conduction bands overlap, by at least 0.21 eV.", "With spin–orbit coupling it has no gap, as the valence and conduction bands overlap by at least 0.17 eV. Without it there is none, as they overlap by at least 0.21 eV. The two overlaps come from different k-points, so a change in them needn't all be the coupling's."]}, "run_times": {"relaxation_and_ground_state": ["The learned potential PET-OMat, first guess at the structure, which DFT may not use (11 atoms): 8 s on 4 vCPUs (Intel Xeon).", "r²SCAN single point, 4 runs (11 atoms): from 22 s (180 k-points, light settings) to 32 s (54 k-points, spin-polarised) on 4 vCPUs (AMD EPYC), summing to 1.8 min.", "r²SCAN single point, 8 runs: from 17 s (11 atoms, 192 k-points, spin-polarised, light settings) to 49 s (22 atoms, 96 k-points, spin-polarised, light settings) on 16 vCPUs, summing to 4.4 min.", "r²SCAN relaxation (11 atoms, 210 k-points, 6 steps): 34 s on 16 vCPUs (AMD EPYC).", "r²SCAN single point with band energies, 3 runs (11 atoms, 240 k-points): from 17 s (bands at 39 k-points) to 98 s (bands at 1,148 k-points) on 16 vCPUs (AMD EPYC), summing to 2.5 min.", "r²SCAN single point with density of states (11 atoms, 96 k-points, 768-point k-mesh for the density of states): 25 s on 16 vCPUs (AMD EPYC).", "r²SCAN+SOC single point with density of states (11 atoms, 96 k-points, 768-point k-mesh for the density of states): 97 s on 16 vCPUs (AMD EPYC).", "r²SCAN+SOC single point with band energies (11 atoms, 96 k-points, bands at 15 k-points): 53 s on 16 vCPUs (AMD EPYC).", "Together these used 2.9 vCPU-hours."]}}